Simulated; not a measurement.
{"formula": "LaIrAsF", "space_group": "P4/nmm", "property": "optical response and colour of a metal", "method": {"name": "r²SCAN", "program": "dft", "known_error": "In our tests on 21 metals, its reflectance near 633 nm missed the measured one by 4 percentage points in the median, but by 19 to 28 in copper, TiN and AuAl₂, and in an earlier test by 38 in VN."}, "notes": ["The spectrum is that of independent particles, without local fields or spin–orbit coupling. The free electrons' damping isn't calculated, but taken as 0.1 eV. The transitions between bands are smeared by 0.1 eV, and their lifetimes, which would smooth peaks and dips, are left out.", "A reflectance is a flat surface's at normal incidence, and the colour is that of its mirror reflection in daylight. They and ε are means over polarisations. The film is free-standing and has that mean ε, and the sunlight is AM1.5G. The sphere is far smaller than the wavelength, and a value for a range is a mean over photon energy.", "r²SCAN misplaces the f levels of La, so the transitions from or to them are unreliable."], "caution": "Some of these results are doubtful; see the notes after them.", "structure": {"origin_choice": 2, "cell": {"a": 4.062, "c": 8.641}, "sites": [["La", "2c", 0.25, 0.25, 0.3123], ["Ir", "2a", 0.75, 0.25, 0], ["As", "2c", 0.25, 0.25, 0.8334], ["F", "2b", 0.75, 0.25, 0.5]], "relaxed_in": "r²SCAN", "starting_structure": "a calculated one from the Alexandria database"}, "values": {"unscreened_plasma_energy_of_free_electrons_eV": null, "polarisation_of_plasmon_and_onset": "none, as they are those of the mean ε", "lowest_plasmon_eV": null, "interband_onset_eV": null, "reflectance_percent": {"450 nm": 44, "550 nm": 44, "633 nm": 45, "650 nm": 44}, "permittivity_at_633_nm": {"ε1": 16, "ε2": 15}, "interband_ε2": {"0.5 eV": 19, "0.75 eV": 16, "1 eV": 14, "1.25 eV": 5.9, "1.5 eV": 5.0, "2 eV": 15, "3 eV": 16, "5 eV": 6.3}, "colour_CIELAB": {"L*": 73, "a*": 0, "b*": 0, "C*": 0}, "sunlight_absorbed_by_an_opaque_piece_percent": 59, "daylight_through_a_10_nm_film_percent": 27, "width_of_hyperbolic_range_eV": 0.0, "absorption_of_a_small_sphere_in_water_um2_per_um3": {"400 to 700 nm": 11, "700 to 1350 nm": 3.7}, "mean_interband_ε2_from_800_to_2500_nm": 11}, "ground_state": {"method": "r²SCAN", "program": "dft", "energy_above_hull_meV_per_atom": 50, "magnetic_order": "none"}, "notes_on_the_results": {"notes": ["In this method it is a semimetal, whose few free carriers depend on how the Fermi level is smeared. Their plasma energy comes out about 1.1 eV (1.2 across c and 0.9 along c), which is too rough to count as a value, and the plasmon gets none either.", "Up to 8 eV, the mean ε₂ of the transitions between bands has local peaks of 27 at 0.4 eV, 18 at 2.9 eV and 9.6 at 4.4 eV. It is already over 1 at 0.3 eV, the lowest energy that is looked at, so no onset is given.", "At 633 nm, depending on the polarisation, it reflects 48% across c and 40% along c, a contrast of 8 points.", "Between 0.5 and 5 eV, a small sphere of it in water absorbs with its most prominent peak at 4.92 eV, where its cross-section for each volume is 74 μm² per μm³ and ε is −1.4 + 4.3i for the polarisation that absorbs most. The sphere's plasmon needs ε₁ near −3.5 and a small ε₂.", "From 5.95 eV to 6.68 eV, ε₁ is negative for one polarisation and positive for another, and that is the widest of several such stretches. But to count as hyperbolic it has to be larger in size than ε₂ in both, and no such range is 0.05 eV wide. Within that stretch it comes nearest at 6.36 eV, where ε is 2.4 + 4.8i across c and −2.5 + 6.1i along c.", "The remaining notes are on the crystal's structure and ground state.", "The ground state's bands, in r²SCAN, touch or overlap only slightly, and that functional can close a real gap."]}, "run_times": {"this_property": ["r²SCAN single point with independent-particle optics (8 atoms, 432 k-points, 129 bands, k·p interpolation between the k-points): 80 s on 4 vCPUs (AMD EPYC)."]}}